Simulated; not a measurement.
{"formula": "BiGaTe", "space_group": "Pm", "property": "effective masses", "method": {"name": "r²SCAN+rVV10 without spin–orbit coupling or phonons, as the bare bands' conductivity masses, averaged over each edge's carriers at 300 K", "program": "The DFT code and BoltzTraP2 26.3.1"}, "notes": ["The layers lie in the ab plane.", "A carrier's mass is the harmonic mean over directions.", "The distance to the next band is the least at one k-point, among the states within 0.1 eV of the edge.", "Spin–orbit coupling on its heavy atoms can change the masses markedly.", "Coordinates of k are in the reciprocal axes of the conventional cell.", "The remaining notes are on the crystal's structure and ground state.", "The ground state's two gaps alone don't show whether spin–orbit coupling has inverted the bands.", "Without spin–orbit coupling, the gap in r²SCAN+rVV10 of a compound of Pb, Bi or Po can be far wider than the real one, as it is in PbTe and Bi₂Te₃.", "With spin–orbit coupling a gap in r²SCAN+rVV10 is usually too narrow, unless the bands are inverted, so it needn't be nearer the real one than the gap without."], "caution": "Some of these results are doubtful; see the notes after them.", "structure": {"cell": {"a": 6.856, "b": 4.163, "c": 7.632, "beta": 106.73}, "sites": [["Bi", "1a", 0, 0, 0], ["Bi", "1b", 0.3189, 0.5, 0.0157], ["Ga", "1a", 0.0438, 0, 0.3646], ["Ga", "1b", 0.5022, 0.5, 0.3856], ["Te", "1a", 0.4261, 0, 0.5795], ["Te", "1b", 0.9066, 0.5, 0.5156]], "relaxed_in": "r²SCAN+rVV10", "starting_structure": "a calculated one from the Alexandria database"}, "values": {"electron_mass_mₑ": 0.25, "electron_masses_by_direction_mₑ": {"along b": 0.16, "at 2° from the normal to the bc plane": 0.31, "at 2° from c": 0.4}, "electron_mass_within_layers_mₑ": 0.21, "electron_density_of_states_mass_mₑ": 0.54, "effective_density_of_conduction_states_at_300_K_per_cm3": 1e+19, "conduction_bottom_at": "near k = (0.53, 0, −0.19)", "distance_to_the_next_conduction_band_eV": 0.02, "hole_mass_mₑ": 0.64, "hole_masses_by_direction_mₑ": {"at 10° from [10−1]": 0.35, "along b": 0.79, "at 16° from [101]": 1.7}, "hole_mass_within_layers_mₑ": 0.7, "hole_density_of_states_mass_mₑ": 1.0, "effective_density_of_valence_states_at_300_K_per_cm3": 2.6e+19, "valence_top_at": "zone-boundary point k = (0.5, 0, 0)", "distance_to_the_next_valence_band_eV": 0.19}, "ground_state": {"method": "r²SCAN+rVV10", "program": "dft", "energy_above_hull_meV_per_atom": 50, "magnetic_order": "none"}, "notes_on_the_results": {"notes": ["HSE06 puts the conduction bottom at zone-boundary point k = (0.5, 0.5, −0.5), so the electrons' masses may differ from these."], "on_the_method": {"known_error": "Spin–orbit coupling takes much of this crystal's gap, so these masses can be far off, which our tests don't cover."}}, "run_times": {"this_property": ["r²SCAN+rVV10 single point with band energies, 2 runs (6 atoms, 50 k-points): 14 s (bands at 19 k-points) and 23 s (bands at 75 k-points) on 4 vCPUs (AMD EPYC).", "r²SCAN+rVV10 single point with band energies, 4 runs (6 atoms, 50 k-points): from 17 s (bands at 263 k-points) to 22 s (bands at 320 k-points) on 16 vCPUs (AMD EPYC), summing to 75 s.", "BoltzTraP2, band interpolation and Boltzmann transport (6 atoms, 4 bands, 576 irreducible k-points): 33 s on 4 vCPUs (AMD EPYC).", "Together these used 25 vCPU-minutes."]}}